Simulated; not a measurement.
{"series": "Grain boundaries in V (bcc): symmetric tilt about [-111]", "what_changes": "the tilt angle, which is 0° on (110)", "about": "These values are gathered from the members' own records, and the series may have further members that aren't given here. A pair of members is compared in the methods that have both. The methods disagree on it if two put it in opposite orders, each by more than any stated margin, and it's otherwise too close to tell if one is within that margin. Signs are counted likewise. A percentage is null where the mean size is within the margin. Agreement between methods doesn't show that they're right.", "quantities": [{"quantity": "the boundary's energy, in J/m²"}, {"quantity": "the work of separation, in J/m²"}, {"quantity": "the excess volume, in Å³/Å²", "methods_and_checks": ["DFT at 0 K in the DFT code, on the lowest form that a search with potentials found, but for any that was set aside. The parted faces keep the boundary's repeat, with no larger reconstruction, and may keep part of the boundary. This sort missed its lab check, of clean boundaries in metals. The median of three of our higher-energy boundaries stood for a polycrystal. The energies were measured hot, and ours are at 0 K. Works of separation are unchecked."]}]}